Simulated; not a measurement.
{"formula": "CeBr3F", "space_group": "Pmma", "property": "effective masses", "method": {"name": "r²SCAN+rVV10 without spin–orbit coupling or phonons, as the bare bands' conductivity masses, averaged over each edge's carriers at 300 K", "program": "The DFT code and BoltzTraP2 26.3.1"}, "notes": ["The layers lie in the ab plane.", "A carrier's mass is the harmonic mean over directions.", "The distance to the next band is the least at one k-point, among the states within 0.1 eV of the edge.", "Values are capped at 50 mₑ. A heavier mass is only rough, and the interpolation's noise can make it far too light.", "Coordinates of k are in the reciprocal axes of the conventional cell."], "caution": "Some of these results are doubtful; see the notes after them.", "values": {"electron_mass_mₑ": 20, "electron_masses_by_direction_mₑ": {"along a": 8.2, "along b": 32, "along c": "over 50"}, "electron_mass_within_layers_mₑ": 13, "electron_density_of_states_mass_mₑ": 24, "effective_density_of_conduction_states_at_300_K_per_cm3": 2.9e+21, "conduction_bottom_at": "zone-boundary point k = (0, 0.5, 0.5)", "distance_to_the_next_conduction_band_eV": 0.0, "hole_mass_mₑ": 2.1, "hole_masses_by_direction_mₑ": {"along a": 1.2, "along c": 2.2, "along b": 6.1}, "hole_mass_within_layers_mₑ": 2.0, "hole_density_of_states_mass_mₑ": 3.6, "effective_density_of_valence_states_at_300_K_per_cm3": 1.7e+20, "valence_top_at": "near k = (0, 0.32, 0.5)", "distance_to_the_next_valence_band_eV": 0.18}, "structure": {"cell": {"a": 8.907, "b": 4.121, "c": 7.272}, "sites": [["Ce", "2e", 0.25, 0, 0.1117], ["Br", "2f", 0.25, 0.5, 0.4052], ["Br", "4i", 0.0531, 0, 0.771], ["F", "2f", 0.25, 0.5, 0.9938]], "relaxed_in": "r²SCAN+rVV10", "starting_structure": "a calculated one from the Alexandria database"}, "ground_state": {"method": "r²SCAN+rVV10", "program": "dft", "energy_above_hull_meV_per_atom": 28, "magnetic_order": "none"}, "notes_on_the_results": {"notes": ["The conduction band comes within 0.02 eV of its bottom at a point near k = (0, 0.32, 0.5) too.", "Electrons, whose edge lies at the zone-boundary point k = (0, 0.5, 0.5): 8.24 mₑ along a, 32.5 along b and 810 along c, with a harmonic mean of 19.6. Within the layers the mass runs from 8.24 mₑ along a to 32.5 along b, with a harmonic mean of 13.1. Their band comes within 0.02 eV of that edge at a point near k = (0, 0.32, 0.5), where the gap counts as direct. Their density-of-states mass, with all bands and valleys, is 23.9 mₑ. At the edge's own wavevector, the next band lies 0.13 eV higher. Among the states within 0.1 eV of the edge, that vertical distance falls to zero.", "The gap of these bands, 0.70 eV, is well under HSE06's with spin–orbit coupling, 1.48, so their edges may be other states than the real ones, or have other shapes.", "The conduction band may be cerium's 4f, which r²SCAN misplaces.", "The remaining notes are on the crystal's structure and ground state.", "The crystal's relaxation began in space group P2_1/m with 10 atoms in the primitive cell, and ended within 0.03 Å of the higher symmetry of space group Pmma.", "At its size, the gap in r²SCAN+rVV10 is typically 20 to 40% too narrow, by our tests, and can be under half the real one."], "on_the_method": {"known_error": "We have no test on bands as narrow as its electrons', whose masses depend strongly on the functional, and whose real carriers often hop as small polarons."}}, "run_times": {"this_property": ["r²SCAN+rVV10 single point with band energies, 5 runs (10 atoms, 90 k-points): from 6 s (bands at 254 k-points) to 18 s (bands at 320 k-points) on 16 vCPUs, summing to 52 s.", "r²SCAN+rVV10 single point with band energies (10 atoms, 90 k-points, bands at 2 k-points): 15 s on 4 vCPUs (Intel Xeon).", "BoltzTraP2, band interpolation and Boltzmann transport (10 atoms, 19 bands, 570 irreducible k-points): 9 s on 4 vCPUs (Intel Xeon).", "Together these used 15 vCPU-minutes."]}}